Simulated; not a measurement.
{"formula": "NaCrVSe4", "space_group": "Pm", "property": "effective masses", "method": {"name": "r²SCAN without spin–orbit coupling or phonons, as the bare bands' conductivity masses, averaged over each edge's carriers at 300 K", "program": "The DFT code and BoltzTraP2 26.3.1", "known_error": "Our tests don't cover masses that fail their checks, or that are from a gap under 0.1 eV."}, "notes": ["Carrier masses, by BoltzTraP2 on the DFT code's bands in r²SCAN without spin–orbit coupling, whose gap is 0.07 eV. They are averaged over the carriers in all of a band edge's valleys at 300 K, with one relaxation time. Below, k is in the reciprocal axes of the conventional cell. The figures in these notes are only a guide, and aren't given as values.", "The remaining notes are on the crystal's structure and ground state.", "r²SCAN can choose the wrong magnetic order, or give one to a crystal that really has none."], "caution": "Some of these results are doubtful; see the notes after them.", "values": {"electron_mass_mₑ": null, "hole_mass_mₑ": null}, "structure": {"cell": {"a": 6.148, "b": 3.633, "c": 7.675, "beta": 110.05}, "sites": [["Na", "1a", 0, 0, 0], ["Cr", "1a", 0.1531, 0, 0.4937], ["V", "1b", 0.7022, 0.5, 0.4952], ["Se", "1a", 0.58, 0, 0.6748], ["Se", "1a", 0.7381, 0, 0.2785], ["Se", "1b", 0.0973, 0.5, 0.7093], ["Se", "1b", 0.2524, 0.5, 0.3065]], "relaxed_in": "r²SCAN", "starting_structure": "a calculated one, made by putting other elements into a structure from the Materials Project or the Crystallography Open Database and relaxing it with the learned potential PET-OMat"}, "ground_state": {"method": "r²SCAN", "program": "dft", "energy_above_hull_meV_per_atom": 32, "magnetic_order": "ferromagnetic", "kind_of_order_is_decided_in_this_method": false}, "notes_on_the_results": {"notes": ["Electrons, whose edge lies at the zone-boundary point k = (0.5, 0.5, 0): 0.90 mₑ along a, 1.57 along b and 17.3 normal to the ab plane, with a harmonic mean of 1.66. Their density-of-states mass, that of one band with both spins which would hold as many carriers as all their valleys do, is 1.39 mₑ. At the edge's own wavevector, the next band of its spin lies 0.15 eV higher. Among the states within 0.1 eV of the edge, that vertical distance falls to about 0.05 eV. The other spin's edge lies about 0.94 eV higher.", "Holes, whose edge lies at the zone-boundary point k = (0, 0, 0.5): 0.29 mₑ along a, 0.47 along b and 23.6 normal to the ab plane, with a harmonic mean of 0.53. Their density-of-states mass, that of one band with both spins which would hold as many carriers as all their valleys do, is 0.84 mₑ. At the edge's own wavevector, the next band of its spin lies 0.06 eV lower. Among the states within 0.1 eV of the edge, that vertical distance falls to about 0.02 eV. The other spin's edge lies about 0.12 eV lower.", "With a gap under 0.1 eV the masses are unsure, since a slight error in the levels could close it, or change a light mass greatly.", "The remaining notes are on the crystal's structure and ground state.", "The magnetic order is undecided, since the lowest states are too close to rank with confidence.", "Calculated moments can open a gap as narrow as this crystal's in one that is really a metal, as r²SCAN's do in TaSe₂, though a real gap may also be wider."]}, "run_times": {"this_property": ["r²SCAN single point with band energies, 5 runs (7 atoms, 576 k-points, spin-polarised): from 20 s to 40 s (both of those: bands at 320 k-points) on 16 vCPUs, summing to 2.3 min.", "BoltzTraP2, band interpolation and Boltzmann transport (7 atoms, 6 bands, 588 irreducible k-points): 7 s on 4 vCPUs (AMD EPYC).", "Together these used 38 vCPU-minutes."]}}